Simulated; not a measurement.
{"formula": "Ba4PCl5", "space_group": "Immm", "property": "band gap", "method": {"name": "HSE06, without phonons or spin–orbit coupling, but for the values that name the coupling", "program": "dft", "known_error": "In our tests on 150 semiconductors to which it gave 1 to 4 eV, HSE06 missed the measured gap by 0.3 eV on average, and was up to about 1 eV too narrow in ionic ones."}, "notes": ["Coordinates of k are in the reciprocal axes of the conventional cell."], "values": {"band_gap_eV": 2.33, "gap_type": "indirect", "valence_top_at": "zone-boundary point k = (0.5, 0, 0.5)", "conduction_bottom_at": "Γ", "least_direct_gap_eV": 2.38, "least_direct_gap_at": "Γ", "band_gap_with_spin_orbit_eV": 2.33}, "structure": {"cell": {"a": 4.746, "b": 8.487, "c": 17.508}, "sites": [["Ba", "4g", 0, 0.2512, 0], ["Ba", "4i", 0, 0, 0.3131], ["P", "2c", 0.5, 0.5, 0], ["Cl", "2b", 0, 0.5, 0.5], ["Cl", "8l", 0, 0.258, 0.1753]], "relaxed_in": "r²SCAN+rVV10", "starting_structure": "a calculated one from the Alexandria database"}, "ground_state": {"method": "r²SCAN+rVV10", "program": "dft", "energy_above_hull_meV_per_atom": 53, "band_gap_eV": 1.79, "magnetic_order": "none"}, "notes_on_the_results": {"notes": ["Spin–orbit coupling doesn't change the gap in r²SCAN on this structure, and so is taken not to change HSE06's."]}, "run_times": {"this_property": ["HSE06 single point with band energies (10 atoms, 36 k-points, bands at 5 k-points): 20 s on 16 vCPUs (Intel Xeon).", "r²SCAN single point, 2 runs (10 atoms): 6 s (24 k-points) and 13 s (135 k-points) on 4 vCPUs (Intel Xeon).", "r²SCAN single point with band energies, 2 runs (10 atoms, 24 k-points): 10 s (bands at 26 k-points) and 14 s (bands at 45 k-points) on 4 vCPUs (Intel Xeon).", "r²SCAN+SOC single point with band energies (10 atoms, 24 k-points, with a search for the band edges over many further k-points): 11 s on 16 vCPUs (AMD EPYC).", "Together these used 11 vCPU-minutes.", "Of these, the runs added for a study of the band edges with spin–orbit coupling (methods run: r²SCAN, r²SCAN+SOC) used 5.8 vCPU-minutes.", "A calculation may also rest on runs that weren't added for it."]}}